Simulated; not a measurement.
{"formula": "NiPd2As2", "space_group": "Ibam", "property": "band gap", "method": {"name": "HSE06, without phonons or spin–orbit coupling", "program": "dft", "known_error": "In our tests HSE06 closed several narrow gaps, of up to 0.3 eV, and an optical one of 0.75 eV. A zero can also be false where the real crystal has a lower symmetry."}, "values": {"band_gap_eV": 0.0}, "structure": {"cell": {"a": 6.042, "b": 10.403, "c": 4.884}, "sites": [["Ni", "4a", 0, 0, 0.25], ["Pd", "8j", 0.1343, 0.3879, 0], ["As", "8j", 0.2231, 0.1432, 0]], "relaxed_in": "r²SCAN", "starting_structure": "a guess, made by putting other elements into another crystal's structure, and relaxing or resizing it with learned potentials"}, "ground_state": {"method": "r²SCAN", "program": "dft", "energy_above_hull_meV_per_atom": 0, "band_gap_eV": 0.0, "magnetic_order": "none"}, "run_times": {"this_property": ["HSE06 single point with band energies (10 atoms, 135 k-points, bands at 13 k-points): 37 s on 16 vCPUs (AMD EPYC)."]}}